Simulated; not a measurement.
{"formula": "Al7BN8", "space_group": "Cm", "property": "a dopant's or impurity's charge states, levels and formation energy", "of": {"defect": "C on Al's site", "site": ["Al", "4b", 0.3422, 0.2447, 0.1726]}, "series": ["Guests on Al's site in Al7BN8 (Cm)", "C on Al's site in different crystals"], "results": {"r²SCAN": {"method": {"name": "r²SCAN supercell at one k-point, searched from several starting structures in PBEsol, corrected for its size, and set against HSE06's band edges, with the energies of the states that are stable or nearly so from a larger supercell of 240 atoms", "program": "VASP 6.6.1 for the supercells and the alignment of the band edges, and our DFT code for the host's permittivities, gap in HSE06 and competing phases, with our own scripts for the search, the relaxations and the size correction", "known_error": "As it's run here, 16 levels of single donors were 0.12 eV from measured ones on average, or 39% of their mean depth. It gave no value for 4 more, which may be the harder ones. The tests of the method as it's run here weren't blind: the calculation, and our rules for which values count, were refined after results on those cases had been seen, though nothing was fitted to them. With earlier builds and no larger supercell, a blind test missed our pass mark on 20 donors, whose depths were 0.15 eV from measured ones on average (75% of the mean depth). Formation energies were checked only for 8 interstitial 3d metals in Si, and were 0.43 eV (16%) from measured ones on average, and mostly too low.", "formation_energies": "They are VASP's, all lowered by 0.07 eV, which is our DFT code's difference from it on single points at a charge of +1, each with its own elements. That is because VASP's PAW files here are lighter."}, "values": {"host_band_gap_in_HSE06_eV": 5.08, "stable_charges": [1, -1, -3], "transition_levels": [{"charges": "+1/-1", "above_valence_band_eV": 3.5, "below_conduction_band_eV": 1.58}, {"charges": "-1/-3", "above_valence_band_eV": 4.41, "below_conduction_band_eV": 0.68}], "formation_energy_with_fermi_level_at_valence_band_top_eV": {"+1": 0.96, "0": 4.89, "-1": 7.97, "-2": 12.75, "-3": 16.78, "-4": 22.1, "-5": 27.45}, "formation_energy_with_fermi_level_in_mid_gap_eV": 3.51, "growth_for_these_energies": {"favours_the_defect": "most", "chemical_potentials_from_elements_at_0_K_eV": {"C": 0.0, "Al": -2.23}, "in_equilibrium_with": ["the phases into which the crystal would decompose, in its place", "elemental C", "N₂ gas at 1000 K and 1 bar", "solid AlN from the Materials Project"]}, "capture_of_a_carrier": {"charge_before": -1, "captures": "hole", "zero_phonon_line_eV": 3.08, "relaxation_energy_eV": 1.66, "mean_phonon_energy_meV": 39, "huang_rhys_factor": 42.0, "classical_barrier_to_nonradiative_capture_eV": 0.31, "emission_peak_if_radiative_eV": 1.42, "emission_width_at_300_K_eV": 0.75}}, "bader_charges": {"method": "Bader's partition of r²SCAN's density in our DFT code, on VASP's structures and spins, in units of e. They are usually much smaller than formal charges.", "by_the_cell's_charge": {"+1": {"guest": 1.28, "atom_that_it_replaces": 2.5, "nearest_neighbours": [{"element": "N", "count": 3, "mean_charge": -1.86, "in_the_perfect_crystal": -2.47}]}, "−1": {"guest": 0.23, "atom_that_it_replaces": 2.5, "nearest_neighbours": [{"element": "B", "count": 1, "mean_charge": 2.08, "in_the_perfect_crystal": 2.16}, {"element": "N", "count": 3, "mean_charge": -1.95, "in_the_perfect_crystal": -2.47}]}, "−3": {"guest": -0.58, "atom_that_it_replaces": 2.5, "nearest_neighbours": [{"element": "N", "count": 1, "mean_charge": -1.85, "in_the_perfect_crystal": -2.39}]}}}, "second_code": {"method": "Our DFT code repeated the stable states in r²SCAN as single points on VASP's structures and spins, with its own PAW files and its own energies of the elements. It then searched each for a lower electronic state, with the spin free and the atoms held. The structures, the band edges, any change in a larger supercell and any hydrogen-like estimate are taken from the first calculation, so those aren't checked.", "levels_above_valence_band": {"(+1/−1)": {"VASP_eV": 3.5, "dft_eV": 3.51, "difference_as_percent_of_the_gap": 0.2}, "(−1/−3)": {"VASP_eV": 4.41, "dft_eV": 4.37, "difference_as_percent_of_the_gap": -0.8}}, "formation_energy_from_the_elements_in_mid_gap": {"VASP_eV": 5.8, "dft_eV": 5.73, "difference_as_percent": -1.2}, "search_by_charge": {"+1": "It found no state more than 0.05 eV lower.", "−1": "It found no state more than 0.05 eV lower.", "−3": "It found no state more than 0.05 eV lower."}}, "g0w0": {"method": "Our DFT code ran G₀W₀ from r²SCAN, without spin–orbit coupling, on the host's own cell, with a k-mesh of 3×3×3, and on the defect's closed shells, with the supercell's 96 sites and one k-point. A closed shell's quasiparticle gives the level with the atoms held, and our own code corrects that for the cell's size, taking its charge as a point. VASP's energy of the relaxation that follows is added where an electron leaves, and subtracted where one arrives. A level that takes several electrons at once is the mean of its steps. These levels weren't converged in the cell's size or checked against measurements, and a d or f level can depend strongly on the functional from which G₀W₀ starts.", "host's_gap_eV": 5.84, "levels": {"(+1/−1)": {"r²SCAN's_level_as_percent_of_HSE06's_gap": 69, "G₀W₀'s_level_above_its_valence_band_eV": 3.74, "as_percent_of_its_gap": 64, "steps": [{"from_charge": 1, "to_charge": 0, "G₀W₀'s_level_with_the_atoms_held_eV": 5.07, "r²SCAN's_relaxation_energy_eV": 0.7, "change_in_a_larger_supercell_eV": -0.01}, {"from_charge": -1, "to_charge": 0, "G₀W₀'s_level_with_the_atoms_held_eV": 1.38, "r²SCAN's_relaxation_energy_eV": 1.66, "change_in_a_larger_supercell_eV": 0.08}]}}}}, "HSE06": {"method": {"name": "HSE06 supercell at one k-point, with the atoms relaxed from where r²SCAN left them after a search in PBEsol, and corrected for its size, with r²SCAN's changes of energy in a larger supercell of 240 atoms", "program": "Our DFT code, after the semilocal runs in VASP 6.6.1, with our own scripts for the search, the relaxations and the size correction", "known_error": "As it's run here, 19 levels of single donors were 0.10 eV from measured ones on average, or 32% of their mean depth. It gave no value for 1 more, which may be the harder ones. The tests of the method as it's run here weren't blind: the calculation, and our rules for which values count, were refined after results on those cases had been seen, though nothing was fitted to them. With an earlier build of VASP, no larger supercell and the atoms held, a blind test missed our pass mark on 20 donors, whose depths were 0.13 eV from measured ones on average (59% of the mean depth)."}, "values": {"host_band_gap_eV": 5.04, "stable_charges": [1, -1, -3], "transition_levels": [{"charges": "+1/-1", "above_valence_band_eV": 3.4, "below_conduction_band_eV": 1.65}, {"charges": "-1/-3", "above_valence_band_eV": 4.36, "below_conduction_band_eV": 0.69}]}}, "DD-RSH-CAM": {"method": {"name": "DD-RSH-CAM supercell at one k-point, with the atoms relaxed from where r²SCAN left them after a search in PBEsol, and corrected for its size, with r²SCAN's changes of energy in a larger supercell of 240 atoms", "program": "Our DFT code, after the semilocal runs in VASP 6.6.1, with our own scripts for the search, the relaxations and the size correction", "known_error": "As it's run here, 20 levels of single donors were 0.15 eV from measured ones on average, or 50% of their mean depth, and mostly too deep. The tests of the method as it's run here weren't blind: the calculation, and our rules for which values count, were refined after results on those cases had been seen, though nothing was fitted to them. With an earlier build of VASP, no larger supercell and the atoms held, a blind test missed our pass mark on 17 donors, whose depths were 0.19 eV from measured ones on average (79% of the mean depth)."}, "values": {"host_band_gap_eV": 5.89, "stable_charges": [1, -1, -3, -5], "further_charges_may_be_stable": true, "transition_levels": [{"charges": "+1/-1", "above_valence_band_eV": 4.0, "below_conduction_band_eV": 1.89}, {"charges": "-1/-3", "above_valence_band_eV": 4.81, "below_conduction_band_eV": 1.09}, {"charges": "-3/-5", "above_valence_band_eV": 5.86, "below_conduction_band_eV": 0.04}]}}}, "agreement": "The functionals r²SCAN, HSE06 and DD-RSH-CAM agree that this defect can turn positive (a donor level) or negative (an acceptor level), but not on its charges: in r²SCAN and HSE06 it is stable at a charge of +1, −1 and −3; in DD-RSH-CAM at +1, −1, −3 and −5. A level counts here however deep it is, and needn't dope the crystal. Further charges may be stable in DD-RSH-CAM. Of the levels that can be compared, (−1/−3) differs most: r²SCAN, HSE06 and DD-RSH-CAM put it 87%, 87% and 82% of the way up their gaps, and differ by 5% of the gap. These results aren't independent: the hybrids start from r²SCAN's structures and spins, or from each other's, and try no other charge, and r²SCAN takes HSE06's band edges.", "formation_energy_from_the_elements_in_mid_gap": {"about": "The guest comes from its element at 0 K, and any atom that it replaces returns to its own, so no compound limits their chemical potentials. The Fermi level is in the middle of HSE06's gap, and each method has its own lowest charge there. The elements have r²SCAN's structures and magnetic orders in each method, but for weak moments and moves worth under 0.05 eV, and any change that r²SCAN found in a larger supercell is added in each. Unless it's noted otherwise, the r²SCAN and rev-vdW-DF2 values are VASP's, shifted by our DFT code's difference from it on single points in r²SCAN. The HSE06 value comes from the same code and supercells as its levels, with no dispersion forces. The rev-vdW-DF2 value comes from single points in VASP on r²SCAN's structures and spins, at each charge within 0.5 eV of the lowest in r²SCAN. HSE06's and rev-vdW-DF2's formation energies haven't been checked against measurements.", "r²SCAN": {"program": "VASP, shifted towards our DFT code", "charge": 1, "energy_eV": 5.73}, "HSE06": {"program": "our DFT code", "charge": 1, "energy_eV": 5.66, "by_charge_with_fermi_level_at_valence_band_top_eV": {"+1": 3.13, "−1": 9.93, "−3": 18.65}}, "rev-vdW-DF2": {"program": "VASP, shifted towards our DFT code", "charge": 1, "energy_eV": 5.3}, "agreement": {"on_the_sign": "they agree", "spread_eV": 0.43, "spread_as_percent_of_the_mean_size": 8}}, "explaining_quantities": {"about": "These are for the first supercell, and the charges that came out stable, except those whose energy is only an estimate. Each functional relaxes from the last one's structure, and stops once it's predicted to gain under 8 meV more (16 in r²SCAN, after its first step), so distances may be a few hundredths of an Å off its own minimum, or still the last one's. One k-point can split bonds that should be equal, by as much as 6% for a soft centre in a narrow gap, and so a splitting of that size doesn't show a real distortion. A guest's move off its site may be false too. Orbitals are Kohn–Sham ones at the supercell's one k-point, which misses the band edges, and count from that functional's own valence-band top with no correction for the cell's charge, so they aren't transition levels. The nearest atoms needn't all be bonded.", "host_band_edges_on_r²SCAN's_structure_with_the_mean_potentials_aligned": {"r²SCAN": {"valence_band_top_eV": 0.0, "conduction_band_bottom_eV": 4.35}, "HSE06": {"valence_band_top_eV": -0.65, "conduction_band_bottom_eV": 4.43}}, "host_static_permittivity_in_r²SCAN_principal_values": [8.9, 9.5, 9.6], "r²SCAN": {"moments_and_shares": "within VASP's atomic spheres", "nearest_atoms_of_the_replaced_atom_Å": {"N": [1.85, 1.88, 1.93, 1.93]}, "by_charge": {"+1": {"nearest_atoms_Å": {"N": [1.35, 1.45, 1.46, 2.52]}, "guest_off_its_site_Å": 0.36, "largest_move_of_a_host_atom_Å": 0.6, "the_cell's_moment_μB": 0, "highest_filled_orbital": {"eV": 0.84, "percent_on_the_guest": 0}, "lowest_empty_orbital": {"eV": 3.84, "percent_on_the_guest": 51}}, "-1": {"nearest_atoms_Å": {"N": [1.52, 1.53, 1.53], "B": [1.63]}, "guest_off_its_site_Å": 0.92, "largest_move_of_a_host_atom_Å": 0.84, "the_cell's_moment_μB": 0, "highest_filled_orbital": {"eV": 0.95, "percent_on_the_guest": 3}, "lowest_empty_orbital": {"eV": 5.0, "percent_on_the_guest": 4}}, "-3": {"nearest_atoms_Å": {"N": [1.29], "Al": [1.91, 1.94], "B": [2.58]}, "guest_off_its_site_Å": 1.91, "largest_move_of_a_host_atom_Å": 0.71, "the_cell's_moment_μB": 0, "highest_filled_orbital": {"eV": 2.29, "percent_on_the_guest": 33}, "lowest_empty_orbital": {"eV": 3.92, "percent_on_the_guest": 41}}}}, "HSE06": {"moments_and_shares": "Hirshfeld's and Voronoi's, in our DFT code", "nearest_atoms_of_the_replaced_atom_Å": {"N": [1.85, 1.88, 1.93, 1.93]}, "by_charge": {"+1": {"nearest_atoms_Å": {"N": [1.34, 1.44, 1.45, 2.55]}, "guest_off_its_site_Å": 0.38, "largest_move_of_a_host_atom_Å": 0.61, "the_cell's_moment_μB": 0, "highest_filled_orbital": {"eV": 0.85, "percent_on_the_guest": 2}, "lowest_empty_orbital": {"eV": 4.72, "percent_on_the_guest": 33}}, "-1": {"nearest_atoms_Å": {"N": [1.51, 1.52, 1.52], "B": [1.63]}, "guest_off_its_site_Å": 0.92, "largest_move_of_a_host_atom_Å": 0.84, "the_cell's_moment_μB": 0, "highest_filled_orbital": {"eV": 0.91, "percent_on_the_guest": 7}, "lowest_empty_orbital": {"eV": 5.71, "percent_on_the_guest": 2}}, "-3": {"nearest_atoms_Å": {"N": [1.29], "Al": [1.93, 1.94], "B": [2.58]}, "guest_off_its_site_Å": 1.93, "largest_move_of_a_host_atom_Å": 0.7, "the_cell's_moment_μB": 0, "highest_filled_orbital": {"eV": 2.22, "percent_on_the_guest": 36}, "lowest_empty_orbital": {"eV": 4.84, "percent_on_the_guest": 38}}}}, "DD-RSH-CAM": {"moments_and_shares": "Hirshfeld's and Voronoi's, in our DFT code", "nearest_atoms_of_the_replaced_atom_Å": {"N": [1.85, 1.88, 1.93, 1.93]}, "by_charge": {"+1": {"nearest_atoms_Å": {"N": [1.33, 1.44, 1.44, 2.58]}, "guest_off_its_site_Å": 0.39, "largest_move_of_a_host_atom_Å": 0.61, "the_cell's_moment_μB": 0, "highest_filled_orbital": {"eV": 0.91, "percent_on_the_guest": 2}, "lowest_empty_orbital": {"eV": 5.78, "percent_on_the_guest": 30}}, "-1": {"nearest_atoms_Å": {"N": [1.51, 1.52, 1.52], "B": [1.62]}, "guest_off_its_site_Å": 0.92, "largest_move_of_a_host_atom_Å": 0.85, "the_cell's_moment_μB": 0, "highest_filled_orbital": {"eV": 0.97, "percent_on_the_guest": 10}, "lowest_empty_orbital": {"eV": 6.62, "percent_on_the_guest": 1}}, "-3": {"nearest_atoms_Å": {"N": [1.28], "Al": [1.93, 1.94], "B": [2.56]}, "guest_off_its_site_Å": 1.95, "largest_move_of_a_host_atom_Å": 0.71, "the_cell's_moment_μB": 0, "highest_filled_orbital": {"eV": 2.33, "percent_on_the_guest": 37}, "lowest_empty_orbital": {"eV": 5.88, "percent_on_the_guest": 37}}, "-5": {"nearest_atoms_Å": {"N": [1.49], "Al": [1.87, 1.89, 2.57]}, "guest_off_its_site_Å": 1.77, "largest_move_of_a_host_atom_Å": 0.73, "the_cell's_moment_μB": 0, "highest_filled_orbital": {"eV": 3.38, "percent_on_the_guest": 38}, "lowest_empty_orbital": {"eV": 6.91, "percent_on_the_guest": 0}}}}}, "structure": {"host": {"relaxed_in": "r²SCAN", "relaxed_by": "our DFT code", "cell": {"a": 9.766, "b": 6.092, "c": 7.183, "beta": 132.7}, "sites": [["Al", "2a", 0, 0, 0], ["Al", "2a", 0.0951, 0, 0.6771], ["Al", "2a", 0.5158, 0, 0.004], ["Al", "4b", 0.2637, 0.2519, 0.5113], ["Al", "4b", 0.3422, 0.2447, 0.1726], ["B", "2a", 0.5887, 0, 0.6741], ["N", "2a", 0.3234, 0, 0.0039], ["N", "2a", 0.4203, 0, 0.671], ["N", "2a", 0.7938, 0, 0.9766], ["N", "2a", 0.9055, 0, 0.6749], ["N", "4b", 0.0727, 0.2707, 0.5221], ["N", "4b", 0.1504, 0.2458, 0.1743]], "starting_structure": "an ordered model of a disordered alloy, made by putting other elements into a structure from the Materials Project or the Crystallography Open Database and relaxing it with the learned potential PET-OMat"}, "defect_in_r²SCAN": {"supercell_vectors_Å": [[9.766, 0.0, 0.005], [4.883, -9.137, 0.003], [-0.018, 0.0, -10.558]], "the_16_nearest_atoms_from_the_guest_by_charge_Å": {"+1": [["N", 0.64, 0.46, 1.09], ["N", 0.6, -1.0, -0.87], ["N", -1.44, 0.2, -0.15], ["N", 0.58, 1.99, -1.43], ["Al", 0.06, -2.72, -0.14], ["Al", -2.24, 0.27, 1.61], ["Al", -2.36, -1.24, -1.12], ["Al", 2.56, 0.34, 1.45], ["Al", -2.06, 1.82, -1.12], ["Al", 0.09, 1.88, 2.31], ["Al", 0.08, -1.11, -2.78], ["Al", 2.6, -1.15, -1.08], ["B", -0.09, -1.67, 2.68], ["N", -1.55, -1.32, 2.47], ["N", 3.17, 0.38, -0.27], ["N", 0.61, -2.67, 1.72]], "-1": [["N", -1.34, -0.01, 0.71], ["N", 0.8, -1.3, 0.02], ["N", 0.74, 1.34, -0.06], ["B", 0.0, 0.82, -1.41], ["Al", 0.25, -1.57, -1.77], ["Al", -2.12, 1.55, -0.04], ["N", -1.42, 1.44, -1.76], ["Al", -2.2, -1.53, -0.09], ["N", 0.82, 0.04, -2.55], ["N", -1.59, -1.56, -1.81], ["Al", 0.27, -2.89, 0.94], ["Al", 2.66, 1.5, -0.02], ["Al", 2.74, -1.43, 0.0], ["N", 0.88, -0.17, 2.96], ["Al", 0.29, 3.03, 0.88], ["Al", -1.9, 0.0, 2.59]], "-3": [["N", -1.01, -0.69, 0.42], ["Al", 1.89, -0.29, 0.05], ["Al", -0.93, 1.4, 0.96], ["B", -1.1, -2.07, 1.09], ["N", 2.36, 1.25, 1.02], ["N", 2.32, -0.29, -1.73], ["N", -0.28, 1.25, 2.72], ["N", 2.16, -1.85, 1.03], ["N", -0.41, 3.03, 0.19], ["Al", -3.05, -0.36, 0.2], ["Al", 1.5, 2.71, 0.15], ["Al", 1.44, 1.14, -2.57], ["N", -0.41, 1.31, -2.85], ["N", -0.21, -1.91, -2.56], ["N", -2.76, 1.29, 1.03], ["N", -0.45, -1.89, 2.67]]}}}, "notes": {"on all the methods": ["Charges from +1 to −5 were calculated, in a supercell of 96 atoms whose images lie 9.8 Å apart. There, at one mean-value k-point, away from Γ, VASP relaxed 292 defect structures with PBEsol, and then, with r²SCAN, the best at each charge that the defect held. A relaxation stops, often at its first step in the second functional, once it is predicted to gain under 4 meV more in the first or 8 meV in the second (16 after its first step), and that gain is counted. One that runs out of steps may have up to 50 meV left. The size correction (after Kumagai and Oba) uses a static permittivity of 8.9 to 9.6 by axis. Of the structures in PBEsol, 156 began from random distortions on the reported site, at charges of +1, 0, −1, −2, −3, −4 and −5. Another 36 began with the guest bonded to a nearby cation. An earlier best structure at each such charge was also relaxed further in PBEsol, towards a tolerance of 0.2 meV. Where PBEsol left other forms near the best there, the lowest few were relaxed in r²SCAN too. Last, eight in PBEsol began from the best structure of a nearby charge. That stage, with its finds carried to nearby charges, lowered the first supercell's own state by 1.42 eV at −1, 0.71 eV at −2, 1.10 eV at −3, 0.86 eV at −4 and 1.25 eV at −5. Since the first supercell's size can decide between close structures, one more of them, at a charge of +1, was relaxed in r²SCAN in a larger one too. No clearly lower state came of that. Each of three sites of Al had its own search through the charges. The numbers here are for the site Al5, on which the defect costs least in r²SCAN, to within 0.05 eV, at a charge of 0. Of the five sites that Al has, only three were calculated.", "The levels on the other sites are only for information, and are from r²SCAN's energies in the first supercell, counted from HSE06's valence-band top. On Al4 it costs 0.10 eV less in mid-gap, and has (+1/0) at 4.10 eV; (0/−1) at 4.19 eV. On Al3 it costs 0.35 eV more in mid-gap, and has (+1/0) at 3.82 eV; (0/−1) at 4.16 eV.", "Only the nearest neighbours are listed, so longer bonds may be left out.", "An element's sites are numbered in the order in which the structure lists them.", "Every value leaves out spin–orbit coupling, which in r²SCAN hardly changes the host's gap.", "The host was relaxed with its symmetry kept. On a coarser k-mesh that both codes took, VASP's gap with the supercell's PAW files differs from our DFT code's in HSE06 by −0.005 eV (−0.1%), and in DD-RSH-CAM by −0.019 eV (−0.3%).", "DD-RSH-CAM's share of exact exchange comes from the electronic permittivity in r²SCAN, and wasn't made self-consistent. Fitted to the screening in the random-phase approximation on r²SCAN's bands, its inverse range is 1.45 Å⁻¹.", "The search can still miss a lower structure. In 91 settled defects of a random sample, twelve further random starting structures at each charge that they held lowered the least energy at some Fermi level by over 0.1 eV in 11, in r²SCAN's first supercell. The median of those falls was 0.4 eV (17% of the gap), and the largest 1.9 eV. Counting unstable charges too, 27 of 424 states fell by over 0.1 eV. This record's search had one more round than was tested there, and how often that still misses a structure wasn't measured.", "To scale any error here, 0.1 eV is 2% of this crystal's gap in HSE06. The tests and other runs of ours that the methods' notes cite mostly used earlier builds of the programs."], "on r²SCAN": ["Aligned by the mean electrostatic potential, HSE06's valence-band top lies 0.65 eV below r²SCAN's, and its conduction-band bottom 0.08 eV above r²SCAN's, whose gap is 4.35 eV with the supercell's settings. Unless it is said below, a deep level stays put while those edges move, so its depth changes by that edge's shift.", "With r²SCAN, VASP also relaxed the states that are stable or nearly so in a larger supercell, of 240 atoms whose images lie 14.4 Å apart, and corrected them likewise. That changed their energies by +0.02 eV at +1, 0.00 eV at 0, +0.08 eV at −1, −0.01 eV at −2, +0.04 eV at −3 and +0.08 eV at −4. The results include those changes, while the structures and the relaxation that follows a capture are the first cell's. Any other charge takes the change of the nearest one that was repeated. Counting from the valence-band top, the first cell alone gave (+1/−1) at 3.47 eV; (−1/−3) at 4.43 eV.", "The level (+1/−1) takes more than one electron at once (negative U), and there the charge 0 lies 0.42 eV higher. The level (−1/−3) takes more than one electron at once (negative U), and there the charge −2 lies 0.37 eV higher.", "At a charge of +1, it has 3 N at 1.35 to 1.46 Å, where Al had 4 N at 1.85 to 1.93 Å (of which 1 N is now 2.52 Å away), and lies 0.4 Å off the site. At a charge of −1, it has 3 N at 1.53 Å and 1 B at 1.63 Å, where Al had 4 N at 1.85 to 1.93 Å (of which 1 N is now 3.10 Å away), and lies 0.9 Å off the site, and one B atom has moved 0.8 Å towards the defect's site. At a charge of −3, it has 1 N at 1.29 Å, where Al had 4 N at 1.85 to 1.93 Å (of which 3 N are now 3.16 to 3.66 Å away), and lies 1.9 Å off the site, and 2 N atoms have moved 0.6 to 0.7 Å off their sites.", "At a charge of −5 it or the atoms near it can rearrange, but the best such structure that was found misses being stable by 0.49 eV where it comes nearest: it has 1 N at 1.51 Å, where Al had 4 N at 1.85 to 1.93 Å (of which 3 N are now 2.86 to 3.69 Å away), and lies 1.7 Å off the site, and 3 N atoms have moved 0.6 to 0.7 Å off their sites.", "These energies put the crystal 135 meV per atom above its competing phases of other formulas, so it is taken as level with them, which narrows the chemical potentials' range or fixes them.", "At a charge of −1 the defect can capture a hole from the valence-band top, which frees 3.08 eV. The atoms then move, by 7.3 amu^½ Å in mass-weighted distance, and give 1.66 eV to phonons, so the emission peaks at 1.42 eV. Of that relaxation, 0.20 eV is the correction for the cell's size, mostly for the ions' polarisation beyond it. The motion and its forces are only those within the cell. By the forces that set off that motion, the phonons' mean energy is 39 meV, and so the Huang–Rhys factor is 42. That makes the band 0.60 eV wide at half its height in the cold, and 0.75 eV at 300 K. The two states' parabolas cross 0.31 eV up, which is the classical barrier to capture without light. Any error in HSE06's gap passes into these energies. This capture is at the level (0/−1), 3.08 eV above the valence-band top and 2.00 eV below the conduction-band bottom. That isn't among the levels above, since the state at a charge of 0 misses being stable by 0.42 eV where it comes nearest. In that state, with one unpaired electron and 72% of the atoms' spin on one C, it has 3 N at 1.47 Å, where Al had 4 N at 1.85 to 1.93 Å (of which 1 N is now 2.75 Å away), and lies 0.6 Å off the site. Stiff modes rule the phonons' mean energy, so the Huang–Rhys factor is a lower bound. In our tests of an earlier version of this method in GaN, emission peaks were 0.15 to 0.9 eV too low, or 4 to 26% of its gap.", "N₂ is taken as no richer than at 1000 K and 1 bar, and all else is at 0 K. No growth is in equilibrium with so unstable a crystal. ", "The size correction reaches 4.8 eV in the first supercell, so the energy at a charge of −3, −4 and −5 is less sure. HSE06 often makes so wide a gap too narrow, by a few tenths of an eV or, in the widest, by over 2 eV, so levels may lie further from one edge or both than is given, and one just inside the true gap may be missed. The edges' error also passes into the formation energies of charged states, and of those with a shallow or localised carrier.", "The chemical potentials rest on energies at 0 K in r²SCAN, by our DFT code, of the elements, the host and any competing phases, each relaxed within its symmetry and searched for lower magnetic states in small cells. Those phases were picked from lists of known and predicted crystals by earlier calculations and learned potentials' estimates, so one may have been missed. Unmeasured cells that seem to be only the host with a little of the guest weren't counted."], "on HSE06": ["Our DFT code then relaxed the perfect cell and seven of the defect's structures in HSE06, on the same lattice. The perfect cell's atoms moved by up to 0.01 Å, which gained 0.01 eV, and the defect's structures were given the same moves beforehand. The valence-band top and the gap of 5.04 eV are HSE06's by our DFT code for the crystal's own cell, whose atoms were relaxed likewise, but on a k-mesh and with its symmetry kept. That narrowed the gap by 0.04 eV.", "At each structure's end our DFT code searched for a lower electronic state, with the net spin free. The atoms were held in that search, so it can miss a state that is lower only once they have moved. For the states that count it found none more than 0.03 eV lower.", "With r²SCAN, VASP also relaxed the states that are stable or nearly so in a larger supercell, of 240 atoms whose images lie 14.4 Å apart, and corrected them likewise. That changed their energies by +0.02 eV at +1, 0.00 eV at 0, +0.08 eV at −1, −0.01 eV at −2, +0.04 eV at −3 and +0.08 eV at −4. HSE06 wasn't run in that cell, and its energies at those charges are given the same changes. Any other charge takes the change of the nearest one that was repeated.", "As the Fermi level rises through the gap, the defect's charge goes from +1 to −1, then −3. (+1/−1) lies 3.40 eV above the valence-band top and 1.65 eV below the conduction-band bottom. It takes more than one electron at once (negative U), and there the charge 0 lies 0.55 eV higher. (−1/−3) lies 4.36 eV above the valence-band top and 0.69 eV below the conduction-band bottom. It takes more than one electron at once (negative U), and there the charge −2 lies 0.34 eV higher.", "Counting from the valence-band top, the study from r²SCAN's energies, in HSE06's gap of 5.08 eV on r²SCAN's structure, has (+1/−1) at 3.50 eV; (−1/−3) at 4.41 eV.", "At a charge of +1, it has 3 N at 1.34 to 1.45 Å, where Al had 4 N at 1.85 to 1.93 Å (of which 1 N is now 2.55 Å away), and lies 0.4 Å off the site. At a charge of −1, it has 3 N at 1.52 Å and 1 B at 1.63 Å, where Al had 4 N at 1.85 to 1.93 Å (of which 1 N is now 3.11 Å away), and lies 0.9 Å off the site, and one B atom has moved 0.8 Å towards the defect's site. At a charge of −3, it has 1 N at 1.29 Å, where Al had 4 N at 1.85 to 1.93 Å (of which 3 N are now 3.18 to 3.67 Å away), and lies 1.9 Å off the site, and 2 N atoms have moved 0.6 to 0.7 Å off their sites.", "At a charge of −5 it can rearrange, but the best such structure that was found misses being stable by 0.38 eV where it comes nearest: it has 1 N at 1.51 Å, where Al had 4 N at 1.85 to 1.93 Å (of which 3 N are now 2.87 to 3.69 Å away), and lies 1.7 Å off the site, and 3 N atoms have moved 0.6 to 0.7 Å off their sites.", "The defect's own relaxation in HSE06 gained 0.03 eV at +1, 0.01 eV at 0, 0.01 eV at −1, 0.17 eV at −2, 0.03 eV at −3, 0.01 eV at −4 and 0.01 eV at −5.", "The following capture's numbers are only for information, and aren't settled, since one of its two states isn't counted as stable. At a charge of −3 the defect can capture a hole from the valence-band top, which frees 4.02 eV. The atoms then move, by 2.3 amu^½ Å in mass-weighted distance, and give 1.12 eV to phonons, so the emission peaks at 2.90 eV. Of that relaxation, 0.20 eV is the correction for the cell's size, mostly for the ions' polarisation beyond it. The motion and its forces are only those within the cell. By the forces that set off that motion, the phonons' mean energy is 114 meV, and so the Huang–Rhys factor is 9.7. That makes the band 0.84 eV wide at half its height in the cold, and 0.85 eV at 300 K. The two states' parabolas cross 1.9 eV up, which is the classical barrier to capture without light. Any error in HSE06's gap passes into these energies. This capture is at the level (−2/−3), 4.02 eV above the valence-band top and 1.03 eV below the conduction-band bottom. That isn't among the levels above, since the state at a charge of −2 misses being stable by 0.34 eV where it comes nearest. In that state, with one unpaired electron and 61% of the atoms' spin on one N and one C, it has 1 N at 1.22 Å, where Al had 4 N at 1.85 to 1.93 Å (of which 3 N are now 3.13 to 3.72 Å away), and lies 1.9 Å off the site.", "HSE06 often makes so wide a gap too narrow, by a few tenths of an eV or, in the widest, by over 2 eV, so levels may lie further from one edge or both than is given, and one just inside the true gap may be missed."], "on DD-RSH-CAM": ["Our DFT code then relaxed the perfect cell and seven of the defect's structures in DD-RSH-CAM, on the same lattice. The perfect cell's atoms hardly moved. The valence-band top and the gap of 5.89 eV are DD-RSH-CAM's by our DFT code for the crystal's own cell, whose atoms were relaxed likewise, but on a k-mesh and with its symmetry kept. That hardly changed the gap. DD-RSH-CAM's share of exact exchange falls from 100% at short range to 23% at long range, which is the inverse of the crystal's electronic permittivity, and is half way between at 0.3 Å.", "At each structure's end our DFT code searched for a lower electronic state, with the net spin free. The atoms were held in that search, so it can miss a state that is lower only once they have moved. For the states that count it found none more than 0.03 eV lower.", "With r²SCAN, VASP also relaxed the states that are stable or nearly so in a larger supercell, of 240 atoms whose images lie 14.4 Å apart, and corrected them likewise. That changed their energies by +0.02 eV at +1, 0.00 eV at 0, +0.08 eV at −1, −0.01 eV at −2, +0.04 eV at −3 and +0.08 eV at −4. DD-RSH-CAM wasn't run in that cell, and its energies at those charges are given the same changes. Any other charge takes the change of the nearest one that was repeated.", "As the Fermi level rises through the gap, the defect's charge goes from +1 to −1, then −3, then −5. (+1/−1) lies 4.00 eV above the valence-band top and 1.89 eV below the conduction-band bottom. It takes more than one electron at once (negative U), and there the charge 0 lies 0.64 eV higher. (−1/−3) lies 4.81 eV above the valence-band top and 1.09 eV below the conduction-band bottom. It takes more than one electron at once (negative U), and there the charge −2 lies 0.18 eV higher. (−3/−5) lies 5.86 eV above the valence-band top and 0.04 eV below the conduction-band bottom. It takes more than one electron at once, but there the charge −4 lies 0.06 eV higher, so near that a negative U isn't shown.", "Counting from the valence-band top, the study from r²SCAN's energies, in HSE06's gap of 5.1 eV, has (+1/−1) at 3.50 eV; (−1/−3) at 4.41 eV. That puts (+1/−1) 1.58 eV and (−1/−3) 0.68 eV below HSE06's conduction-band bottom.", "At a charge of +1, it has 3 N at 1.33 to 1.44 Å, where Al had 4 N at 1.85 to 1.93 Å (of which 1 N is now 2.58 Å away), and lies 0.4 Å off the site. At a charge of −1, it has 3 N at 1.52 Å and 1 B at 1.62 Å, where Al had 4 N at 1.85 to 1.93 Å (of which 1 N is now 3.14 Å away), and lies 0.9 Å off the site, and one B atom has moved 0.8 Å towards the defect's site. At a charge of −3, it has 1 N at 1.28 Å, where Al had 4 N at 1.85 to 1.93 Å (of which 3 N are now 3.22 to 3.69 Å away), and lies 1.9 Å off the site, and 2 N atoms have moved 0.7 Å off their sites. At a charge of −5, it has 1 N at 1.49 Å, where Al had 4 N at 1.85 to 1.93 Å (of which 3 N are now 2.91 to 3.70 Å away), and lies 1.8 Å off the site, and 3 N atoms have moved 0.6 to 0.7 Å off their sites.", "The defect's own relaxation in DD-RSH-CAM gained 0.05 eV at +1, 0.02 eV at 0, 0.03 eV at −1, 0.17 eV at −2, 0.05 eV at −3, 0.04 eV at −4 and 0.05 eV at −5.", "The following capture's numbers are only for information, and aren't settled, since one of its two states isn't counted as stable. At a charge of −3 the defect can capture a hole from the valence-band top, which frees 4.62 eV. The atoms then move, by 2.4 amu^½ Å in mass-weighted distance, and give 1.17 eV to phonons, so the emission peaks at 3.45 eV. Of that relaxation, 0.21 eV is the correction for the cell's size, mostly for the ions' polarisation beyond it. The motion and its forces are only those within the cell. By the forces that set off that motion, the phonons' mean energy is 119 meV, and so the Huang–Rhys factor is 9.9. That makes the band 0.88 eV wide at half its height in the cold, and 0.89 eV at 300 K. The two states' parabolas cross 2.5 eV up, which is the classical barrier to capture without light. Any error in DD-RSH-CAM's gap passes into these energies. This capture is at the level (−2/−3), 4.62 eV above the valence-band top and 1.27 eV below the conduction-band bottom. That isn't among the levels above, since the state at a charge of −2 misses being stable by 0.18 eV where it comes nearest. In that state, with one unpaired electron and 64% of the atoms' spin on one N and one C, it has 1 N at 1.21 Å, where Al had 4 N at 1.85 to 1.93 Å (of which 3 N are now 3.17 to 3.75 Å away), and lies 2.0 Å off the site.", "That near the conduction-band bottom, and at so high a charge, (−3/−5) may not lie in the gap at all, given the error of the correction for the cell's size. At a charge of −5 the correction for the cell's size is 4.1 eV. It takes the charge as a point, and hasn't been tested here at so high a charge, so what rests on that state is less sure than usual.", "In the study in r²SCAN, the last electron at a charge of −5 is bound hardly more deeply, if at all, than one that traps itself in the perfect crystal, which gains perhaps 0.32 eV with its self-interaction avoided. So it may belong or pass to the host, and that charge may not be stable."]}, "run_times": ["HSE06 single point, with a search for lower states, in our DFT code, 2 runs (96 atoms): 156 to 202 s each on 8 vCPUs (AMD EPYC).", "HSE06 relaxation, with a search for lower states, in our DFT code, 8 runs (96 atoms): 151 to 2,167 s each on 8 vCPUs (AMD EPYC, Intel Xeon).", "HSE06 band edges of the host in our DFT code (16 atoms): 18 s on 16 vCPUs (AMD EPYC).", "HSE06 relaxation of the host's own cell in our DFT code (16 atoms): 50 s on 8 vCPUs (AMD EPYC).", "HSE06 band edges of the host in our DFT code (16 atoms): 128 s on 8 vCPUs (Intel Xeon).", "DD-RSH-CAM single point, with a search for lower states, in our DFT code, 2 runs (96 atoms): 243 to 800 s each on 8 vCPUs (AMD EPYC, Intel Xeon).", "DD-RSH-CAM relaxation, with a search for lower states, in our DFT code, 8 runs (96 atoms): 151 to 1,677 s each on 8 vCPUs (AMD EPYC, Intel Xeon).", "DD-RSH-CAM band edges of the host in our DFT code (16 atoms): 27 s on 16 vCPUs (AMD EPYC).", "DD-RSH-CAM relaxation of the host's own cell in our DFT code (16 atoms): 93 s on 8 vCPUs (AMD EPYC).", "DD-RSH-CAM band edges of the host in our DFT code (16 atoms): 83 s on 8 vCPUs (AMD EPYC).", "HSE06 single point of a reference in our DFT code, 2 runs (1 to 4 atoms): 12 to 26 s each on 8 vCPUs (AMD EPYC).", "r²SCAN single point, with a search for lower states, in our DFT code, 4 runs (96 atoms): 30 to 78 s each on 8 vCPUs (AMD EPYC, Intel Xeon).", "r²SCAN single point of a reference in our DFT code, 2 runs (1 to 4 atoms): 3 to 4 s each on 8 vCPUs (AMD EPYC).", "G₀W₀ of the host in our DFT code (16 atoms): 20 s on 16 vCPUs (AMD EPYC).", "G₀W₀ of a doped supercell in our DFT code, 2 runs (96 atoms): 40 s each on 16 vCPUs (AMD EPYC)."]}